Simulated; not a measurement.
{"formula": "YAgW2O8", "space_group": "C2/m", "property": "shifts of the vibrations at Γ with pressure", "method": {"name": "harmonic modes at Γ, from force constants by perturbation theory in r²SCAN, in cells with 2% less and more volume, with the shape and atoms relaxed", "program": "The DFT code, with our own scripts for the modes and their slopes", "known_error": "In our tests on 14 insulators without moments, half of 62 measured slopes, all under 10 cm⁻¹ per GPa, were met within 0.4, and nine in ten within 1.1."}, "notes": ["A Grüneisen parameter is −d ln ν/d ln V, and a slope is that times the frequency over the bulk modulus, both at zero pressure and 0 K.", "Under 50 cm⁻¹ neither a Grüneisen parameter nor a slope counts as a value, since a small error in the forces can change them much.", "In our tests, two codes' Grüneisen parameters differed by up to 0.15 for lines above 170 cm⁻¹, and mostly by up to 0.4 for those from 90 to 150, and none under 90 was compared. For a line near 90 cm⁻¹ that pressure softens fast, they were −5.9 and −4.4.", "Polar modes are taken at their transverse frequencies.", "The cell's angles change too, so the axes' changes needn't add up to the volume's.", "The values leave out spin–orbit coupling.", "The remaining notes are on the crystal's structure and ground state.", "r²SCAN puts Cu's and Ag's filled d levels too high, so such a compound's gap is typically 0.8 to 1.5 eV too narrow, and can close."], "caution": "The crystal's structure or ground state is in some doubt; see the notes after the results.", "structure": {"cell": {"a": 9.884, "b": 10.733, "c": 7.217, "beta": 127.24}, "sites": [["Ag", "4i", 0.1841, 0, 0.5166], ["Y", "4g", 0, 0.1941, 0], ["W", "4h", 0, 0.3334, 0.5], ["W", "4i", 0.2933, 0, 0.0301], ["O", "4i", 0.0596, 0, 0.8672], ["O", "4i", 0.4782, 0, 0.662], ["O", "8j", 0.0485, 0.2337, 0.3524], ["O", "8j", 0.1713, 0.3705, 0.0891], ["O", "8j", 0.2254, 0.3754, 0.7538]], "relaxed_in": "r²SCAN", "starting_structure": "a calculated one from the Materials Cloud three-dimensional crystals database, as copied in the data set Massive Atomic Diversity"}, "values": {"highest_mode_slope_cm-1_per_GPa": 4.2, "highest_mode_gruneisen_parameter": 0.51, "least_gruneisen_parameter_of_modes_from_50_cm-1": 0.06, "modes": [{"frequency_cm-1": 30, "symmetry": "Bg", "allowed_in": "Raman", "gruneisen_parameter": null, "slope_cm-1_per_GPa": null, "kinetic_energy_and_motion": "Ag 96%"}, {"frequency_cm-1": 38, "symmetry": "Au", "allowed_in": "infrared", "gruneisen_parameter": null, "slope_cm-1_per_GPa": null, "kinetic_energy_and_motion": "Ag 84%"}, {"frequency_cm-1": 62, "symmetry": "Ag", "allowed_in": "Raman", "gruneisen_parameter": 0.9, "slope_cm-1_per_GPa": 0.5, "kinetic_energy_and_motion": "Ag 98%"}, {"frequency_cm-1": 67, "symmetry": "Bg", "allowed_in": "Raman", "gruneisen_parameter": 0.9, "slope_cm-1_per_GPa": 0.5, "kinetic_energy_and_motion": "W 59%, Y 24%"}, {"frequency_cm-1": 72, "symmetry": "Bu", "allowed_in": "infrared", "gruneisen_parameter": 0.9, "slope_cm-1_per_GPa": 0.6, "kinetic_energy_and_motion": "Ag 82%"}, {"frequency_cm-1": 84, "symmetry": "Ag", "allowed_in": "Raman", "gruneisen_parameter": 1.8, "slope_cm-1_per_GPa": 1.4, "kinetic_energy_and_motion": "W 51%, Ag 33%"}, {"frequency_cm-1": 96, "symmetry": "Bg", "allowed_in": "Raman", "gruneisen_parameter": 2.1, "slope_cm-1_per_GPa": 1.8, "kinetic_energy_and_motion": "W 79%, O 19%"}, {"frequency_cm-1": 105, "symmetry": "Ag", "allowed_in": "Raman", "gruneisen_parameter": 2.4, "slope_cm-1_per_GPa": 2.2, "kinetic_energy_and_motion": "Ag 62%, W 17%, Y 16%"}, {"frequency_cm-1": 111, "symmetry": "Bu", "allowed_in": "infrared", "gruneisen_parameter": 1.8, "slope_cm-1_per_GPa": 1.7, "kinetic_energy_and_motion": "W 49%, Ag 35%"}, {"frequency_cm-1": 114, "symmetry": "Bu", "allowed_in": "infrared", "gruneisen_parameter": 2.1, "slope_cm-1_per_GPa": 2.1, "kinetic_energy_and_motion": "Ag 47%, W 44%"}, {"frequency_cm-1": 119, "symmetry": "Bg", "allowed_in": "Raman", "gruneisen_parameter": 1.2, "slope_cm-1_per_GPa": 1.3, "kinetic_energy_and_motion": "W 44%, Y 31%, O 25%"}, {"frequency_cm-1": 127, "symmetry": "Au", "allowed_in": "infrared", "gruneisen_parameter": 1.2, "slope_cm-1_per_GPa": 1.3, "kinetic_energy_and_motion": "W 66%, Y 22%"}, {"frequency_cm-1": 129, "symmetry": "Ag", "allowed_in": "Raman", "gruneisen_parameter": 0.7, "slope_cm-1_per_GPa": 0.7, "kinetic_energy_and_motion": "W 80%, O 17%"}, {"frequency_cm-1": 144, "symmetry": "Bg", "allowed_in": "Raman", "gruneisen_parameter": 0.2, "slope_cm-1_per_GPa": 0.3, "kinetic_energy_and_motion": "O 65%, Y 34%"}, {"frequency_cm-1": 148, "symmetry": "Bu", "allowed_in": "infrared", "gruneisen_parameter": 0.4, "slope_cm-1_per_GPa": 0.5, "kinetic_energy_and_motion": "Y 52%, W 30%, O 19%"}, {"frequency_cm-1": 156, "symmetry": "Bg", "allowed_in": "Raman", "gruneisen_parameter": 0.3, "slope_cm-1_per_GPa": 0.5, "kinetic_energy_and_motion": "O 49%, Y 32%, W 18%"}, {"frequency_cm-1": 175, "symmetry": "Ag", "allowed_in": "Raman", "gruneisen_parameter": 1.82, "slope_cm-1_per_GPa": 2.8, "kinetic_energy_and_motion": "Y 45%, W 31%, O 22%"}, {"frequency_cm-1": 175, "symmetry": "Bu", "allowed_in": "infrared", "gruneisen_parameter": 1.44, "slope_cm-1_per_GPa": 2.2, "kinetic_energy_and_motion": "O 82%"}, {"frequency_cm-1": 176, "symmetry": "Au", "allowed_in": "infrared", "gruneisen_parameter": 1.53, "slope_cm-1_per_GPa": 2.4, "kinetic_energy_and_motion": "Y 49%, W 30%, O 20%"}, {"frequency_cm-1": 177, "symmetry": "Bg", "allowed_in": "Raman", "gruneisen_parameter": 0.52, "slope_cm-1_per_GPa": 0.8, "kinetic_energy_and_motion": "O 85%"}, {"frequency_cm-1": 191, "symmetry": "Ag", "allowed_in": "Raman", "gruneisen_parameter": 1.7, "slope_cm-1_per_GPa": 2.9, "kinetic_energy_and_motion": "W 59%, O 22%, Y 17%"}, {"frequency_cm-1": 195, "symmetry": "Bu", "allowed_in": "infrared", "gruneisen_parameter": 1.52, "slope_cm-1_per_GPa": 2.6, "kinetic_energy_and_motion": "Y 65%, O 19%"}, {"frequency_cm-1": 198, "symmetry": "Au", "allowed_in": "infrared", "gruneisen_parameter": 1.52, "slope_cm-1_per_GPa": 2.7, "kinetic_energy_and_motion": "O 87%"}, {"frequency_cm-1": 219, "symmetry": "Bg", "allowed_in": "Raman", "gruneisen_parameter": 1.91, "slope_cm-1_per_GPa": 3.7, "kinetic_energy_and_motion": "O 74%, Y 22%"}, {"frequency_cm-1": 229, "symmetry": "Au", "allowed_in": "infrared", "gruneisen_parameter": 0.6, "slope_cm-1_per_GPa": 1.2, "kinetic_energy_and_motion": "O 98%"}, {"frequency_cm-1": 233, "symmetry": "Bg", "allowed_in": "Raman", "gruneisen_parameter": 2.32, "slope_cm-1_per_GPa": 4.8, "kinetic_energy_and_motion": "O 45%, Y 32%, W 23%"}, {"frequency_cm-1": 233, "symmetry": "Bu", "allowed_in": "infrared", "gruneisen_parameter": 1.5, "slope_cm-1_per_GPa": 3.1, "kinetic_energy_and_motion": "O 43%, Y 32%, W 25%"}, {"frequency_cm-1": 246, "symmetry": "Ag", "allowed_in": "Raman", "gruneisen_parameter": 0.67, "slope_cm-1_per_GPa": 1.5, "kinetic_energy_and_motion": "O 88%"}, {"frequency_cm-1": 255, "symmetry": "Bu", "allowed_in": "infrared", "gruneisen_parameter": 0.67, "slope_cm-1_per_GPa": 1.5, "kinetic_energy_and_motion": "O 67%, W 27%"}, {"frequency_cm-1": 262, "symmetry": "Au", "allowed_in": "infrared", "gruneisen_parameter": 1.41, "slope_cm-1_per_GPa": 3.2, "kinetic_energy_and_motion": "O 98%"}, {"frequency_cm-1": 276, "symmetry": "Bg", "allowed_in": "Raman", "gruneisen_parameter": 1.11, "slope_cm-1_per_GPa": 2.7, "kinetic_energy_and_motion": "O 64%, W 20%, Y 15%"}, {"frequency_cm-1": 282, "symmetry": "Bu", "allowed_in": "infrared", "gruneisen_parameter": 0.91, "slope_cm-1_per_GPa": 2.2, "kinetic_energy_and_motion": "O 77%, W 19%"}, {"frequency_cm-1": 298, "symmetry": "Bg", "allowed_in": "Raman", "gruneisen_parameter": 0.43, "slope_cm-1_per_GPa": 1.1, "kinetic_energy_and_motion": "O 93%"}, {"frequency_cm-1": 306, "symmetry": "Ag", "allowed_in": "Raman", "gruneisen_parameter": 0.48, "slope_cm-1_per_GPa": 1.3, "kinetic_energy_and_motion": "O 93%"}, {"frequency_cm-1": 318, "symmetry": "Ag", "allowed_in": "Raman", "gruneisen_parameter": 0.31, "slope_cm-1_per_GPa": 0.9, "kinetic_energy_and_motion": "O 92%"}, {"frequency_cm-1": 320, "symmetry": "Bu", "allowed_in": "infrared", "gruneisen_parameter": 0.29, "slope_cm-1_per_GPa": 0.8, "kinetic_energy_and_motion": "O 94%"}, {"frequency_cm-1": 329, "symmetry": "Au", "allowed_in": "infrared", "gruneisen_parameter": 0.06, "slope_cm-1_per_GPa": 0.2, "kinetic_energy_and_motion": "O 92%"}, {"frequency_cm-1": 351, "symmetry": "Ag", "allowed_in": "Raman", "gruneisen_parameter": 0.52, "slope_cm-1_per_GPa": 1.6, "kinetic_energy_and_motion": "O 88%"}, {"frequency_cm-1": 354, "symmetry": "Bu", "allowed_in": "infrared", "gruneisen_parameter": 0.29, "slope_cm-1_per_GPa": 0.9, "kinetic_energy_and_motion": "O 96%"}, {"frequency_cm-1": 358, "symmetry": "Au", "allowed_in": "infrared", "gruneisen_parameter": 0.44, "slope_cm-1_per_GPa": 1.4, "kinetic_energy_and_motion": "O 92%"}, {"frequency_cm-1": 365, "symmetry": "Bu", "allowed_in": "infrared", "gruneisen_parameter": 0.78, "slope_cm-1_per_GPa": 2.5, "kinetic_energy_and_motion": "O 80%, W 17%"}, {"frequency_cm-1": 368, "symmetry": "Bg", "allowed_in": "Raman", "gruneisen_parameter": 1.03, "slope_cm-1_per_GPa": 3.4, "kinetic_energy_and_motion": "O 95%"}, {"frequency_cm-1": 370, "symmetry": "Au", "allowed_in": "infrared", "gruneisen_parameter": 1.07, "slope_cm-1_per_GPa": 3.5, "kinetic_energy_and_motion": "O 93%"}, {"frequency_cm-1": 389, "symmetry": "Bu", "allowed_in": "infrared", "gruneisen_parameter": 0.31, "slope_cm-1_per_GPa": 1.1, "kinetic_energy_and_motion": "O 96%"}, {"frequency_cm-1": 396, "symmetry": "Bg", "allowed_in": "Raman", "gruneisen_parameter": 0.53, "slope_cm-1_per_GPa": 1.9, "kinetic_energy_and_motion": "O 95%"}, {"frequency_cm-1": 397, "symmetry": "Ag", "allowed_in": "Raman", "gruneisen_parameter": 0.46, "slope_cm-1_per_GPa": 1.6, "kinetic_energy_and_motion": "O 99%"}, {"frequency_cm-1": 398, "symmetry": "Au", "allowed_in": "infrared", "gruneisen_parameter": 0.77, "slope_cm-1_per_GPa": 2.7, "kinetic_energy_and_motion": "O 98%"}, {"frequency_cm-1": 413, "symmetry": "Ag", "allowed_in": "Raman", "gruneisen_parameter": 0.93, "slope_cm-1_per_GPa": 3.4, "kinetic_energy_and_motion": "O 95%"}, {"frequency_cm-1": 438, "symmetry": "Ag", "allowed_in": "Raman", "gruneisen_parameter": 0.89, "slope_cm-1_per_GPa": 3.4, "kinetic_energy_and_motion": "O 95%"}, {"frequency_cm-1": 462, "symmetry": "Bu", "allowed_in": "infrared", "gruneisen_parameter": 1.02, "slope_cm-1_per_GPa": 4.2, "kinetic_energy_and_motion": "O 95%"}, {"frequency_cm-1": 483, "symmetry": "Au", "allowed_in": "infrared", "gruneisen_parameter": 0.73, "slope_cm-1_per_GPa": 3.1, "kinetic_energy_and_motion": "O 100%"}, {"frequency_cm-1": 485, "symmetry": "Bg", "allowed_in": "Raman", "gruneisen_parameter": 0.66, "slope_cm-1_per_GPa": 2.8, "kinetic_energy_and_motion": "O 99%"}, {"frequency_cm-1": 526, "symmetry": "Ag", "allowed_in": "Raman", "gruneisen_parameter": 0.36, "slope_cm-1_per_GPa": 1.7, "kinetic_energy_and_motion": "O 99%"}, {"frequency_cm-1": 575, "symmetry": "Bu", "allowed_in": "infrared", "gruneisen_parameter": 0.69, "slope_cm-1_per_GPa": 3.5, "kinetic_energy_and_motion": "O 92%; stretches W–O"}, {"frequency_cm-1": 590, "symmetry": "Ag", "allowed_in": "Raman", "gruneisen_parameter": 0.62, "slope_cm-1_per_GPa": 3.2, "kinetic_energy_and_motion": "O 96%; stretches W–O"}, {"frequency_cm-1": 625, "symmetry": "Bg", "allowed_in": "Raman", "gruneisen_parameter": 1.18, "slope_cm-1_per_GPa": 6.5, "kinetic_energy_and_motion": "O 95%; stretches W–O"}, {"frequency_cm-1": 661, "symmetry": "Bu", "allowed_in": "infrared", "gruneisen_parameter": 0.93, "slope_cm-1_per_GPa": 5.4, "kinetic_energy_and_motion": "O 97%; stretches W–O"}, {"frequency_cm-1": 706, "symmetry": "Bu", "allowed_in": "infrared", "gruneisen_parameter": 0.47, "slope_cm-1_per_GPa": 2.9, "kinetic_energy_and_motion": "O 95%; stretches W–O"}, {"frequency_cm-1": 717, "symmetry": "Ag", "allowed_in": "Raman", "gruneisen_parameter": 0.49, "slope_cm-1_per_GPa": 3.1, "kinetic_energy_and_motion": "O 93%; stretches W–O"}, {"frequency_cm-1": 740, "symmetry": "Ag", "allowed_in": "Raman", "gruneisen_parameter": 0.81, "slope_cm-1_per_GPa": 5.3, "kinetic_energy_and_motion": "O 95%; stretches W–O"}, {"frequency_cm-1": 755, "symmetry": "Au", "allowed_in": "infrared", "gruneisen_parameter": 0.91, "slope_cm-1_per_GPa": 6.0, "kinetic_energy_and_motion": "O 96%; stretches W–O"}, {"frequency_cm-1": 813, "symmetry": "Bg", "allowed_in": "Raman", "gruneisen_parameter": 0.49, "slope_cm-1_per_GPa": 3.5, "kinetic_energy_and_motion": "O 90%; stretches W–O"}, {"frequency_cm-1": 823, "symmetry": "Bu", "allowed_in": "infrared", "gruneisen_parameter": 0.57, "slope_cm-1_per_GPa": 4.1, "kinetic_energy_and_motion": "O 90%; stretches W–O"}, {"frequency_cm-1": 825, "symmetry": "Bg", "allowed_in": "Raman", "gruneisen_parameter": 0.61, "slope_cm-1_per_GPa": 4.4, "kinetic_energy_and_motion": "O 91%; stretches W–O"}, {"frequency_cm-1": 840, "symmetry": "Au", "allowed_in": "infrared", "gruneisen_parameter": 0.51, "slope_cm-1_per_GPa": 3.7, "kinetic_energy_and_motion": "O 92%; stretches W–O"}, {"frequency_cm-1": 897, "symmetry": "Ag", "allowed_in": "Raman", "gruneisen_parameter": 0.42, "slope_cm-1_per_GPa": 3.4, "kinetic_energy_and_motion": "O 98%; stretches W–O"}, {"frequency_cm-1": 899, "symmetry": "Bu", "allowed_in": "infrared", "gruneisen_parameter": 0.39, "slope_cm-1_per_GPa": 3.0, "kinetic_energy_and_motion": "O 97%; stretches W–O"}, {"frequency_cm-1": 920, "symmetry": "Au", "allowed_in": "infrared", "gruneisen_parameter": 0.53, "slope_cm-1_per_GPa": 4.3, "kinetic_energy_and_motion": "O 98%; stretches W–O"}, {"frequency_cm-1": 938, "symmetry": "Ag", "allowed_in": "Raman", "gruneisen_parameter": 0.51, "slope_cm-1_per_GPa": 4.2, "kinetic_energy_and_motion": "O 97%; stretches W–O"}], "bulk_modulus_GPa": 114, "percent_change_of_axes_for_1_percent_of_volume": {"a": 0.4, "b": 0.36, "c": 0.37}}, "ground_state": {"method": "r²SCAN", "program": "dft", "energy_above_hull_meV_per_atom": 0, "magnetic_order": "none"}, "notes_on_the_results": {"notes": ["A separate calculation of its harmonic spectrum, by frozen waves, found no imaginary mode at its own wavevectors.", "The remaining notes are on the crystal's structure and ground state.", "Learned potentials relaxed some other structures of this formula and put them higher, and DFT didn't calculate them, so one may still be lower."]}, "run_times": {"this_property": ["r²SCAN relaxation in a fixed cell, 7 runs (24 atoms, 5×5×5 k-mesh): from 14 s (1 step) to 40 s (6 steps) on 16 vCPUs (AMD EPYC), summing to 3.2 min.", "r²SCAN DFPT Γ-point phonons with their ground state, 3 runs (24 atoms, 36 k-points): 35 to 73 s each on 16 vCPUs, summing to 2.8 min.", "Together these used 97 vCPU-minutes."]}}